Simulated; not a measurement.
{"formula": "Cd3Se2S", "space_group": "Cc", "property": "orbital make-up of the electronic states", "method": {"name": "r²SCAN+rVV10, with Löwdin's projections of the states", "program": "our DFT code", "known_error": "In our tests on 61 crystals, our DFT code and VASP agreed within 0.05 eV on a centre and 1 point on a share nine times in ten, but another choice of orbitals often changes a share by 10 to 60% of itself, and typically moves a centre by 0.1 eV, or by 0.3 for an early metal's d and 0.7 for a metal's p."}, "notes": ["Our DFT code projects the states on free atoms' orbitals, made orthogonal by Löwdin's method, and our own script averages over energy, so counts and shares are approximate.", "A shell's centre is the mean energy of the middle 80% of its filled states, over all its element's atoms, and its marks are the means around their 10% and 90% points. Its count includes its share of the bonds, so a formally empty shell has one too.", "In our tests against measurement (in arXiv:1505.05245 and arXiv:2007.11150), r²SCAN put the d states of Zn and Cd 1.6 to 3.2 eV too high.", "Energies are from the valence-band top, and states are counted down to −17 eV. A shell may have gaps between its marks, so its centre is a mean and needn't be a level. Weight in a distant band can pull a mark far out, and the centre too.", "The shares of the highest filled and the lowest empty state are means over any states that are degenerate with them. Those within 0.3 eV can differ, since a flatter band nearby can outweigh that state.", "These states are calculated without spin–orbit coupling, which would split Se 4p.", "The remaining notes are on the crystal's structure and ground state.", "The gap in r²SCAN+rVV10 is typically 20 to 30% too narrow, by our tests."], "caution": "Some of these results are doubtful; see the notes after them.", "structure": {"cell": {"a": 7.366, "b": 12.766, "c": 7.362, "beta": 109.42}, "sites": [["Cd", "4a", 0, 0.0779, 0], ["Cd", "4a", 0.0025, 0.2439, 0.5121], ["Cd", "4a", 0.0154, 0.4163, 0.0131], ["Se", "4a", 0.3802, 0.084, 0.1332], ["Se", "4a", 0.3814, 0.2524, 0.6327], ["S", "4a", 0.3809, 0.4185, 0.1338]], "relaxed_in": "r²SCAN+rVV10", "starting_structure": "a calculated one from the Alexandria database"}, "values": {"filled_shells": {"Cd 4d": {"electrons_per_atom": 10.0, "centre_eV": -7.78, "lower_mark_eV": -8.0, "upper_mark_eV": -7.3}, "Se 4p": {"electrons_per_atom": 5.2, "centre_eV": -1.91, "lower_mark_eV": -4.6, "upper_mark_eV": -0.6}, "S 3p": {"electrons_per_atom": 5.2, "centre_eV": -2.29, "lower_mark_eV": -5.0, "upper_mark_eV": -0.8}}, "shares_within_0.3_eV_of_the_valence_band_top_percent": {"Se 4p": 69, "S 3p": 22, "Cd 4d": 6, "the rest": 2}, "shares_within_0.3_eV_of_the_conduction_band_bottom_percent": {"Se 4p": 6, "S 3p": 3, "the rest": 90}, "shares_of_the_highest_filled_state_percent": {"Se 4p": 70, "S 3p": 22, "Cd 4d": 7, "the rest": 1}, "shares_of_the_lowest_empty_state_percent": {"the rest": 100}}, "ground_state": {"method": "r²SCAN+rVV10", "program": "our DFT code", "energy_above_hull_meV_per_atom": 3, "magnetic_order": "none"}, "notes_on_the_results": {"notes": ["At the conduction-band bottom the band is so light that few k-points lie near it, so the shares within 0.3 eV of it may be off by 10 points.", "The rest of the states lies in shells that aren't named, such as most elements' outer s, or in no orbital, as between the atoms. At the conduction-band bottom it is so large that the named shells are a poor description. Most metals' empty p shells aren't projected on, so their neighbours' counts and shares take in part of that weight."]}, "run_times": {"this_property": ["Our DFT code, r²SCAN+rVV10 single point with density of states (12 atoms, 4×4×4 k-mesh, 648-point k-mesh for the density of states): 60 s on 16 vCPUs (AMD EPYC)."]}}